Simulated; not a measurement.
{"formula": "K2ZnSb(SH)S3", "space_group": "P-1", "property": "point defect", "of": {"defect": "F on S's site", "site": ["S", "2i", 0.2192, 0.6129, 0.9501]}, "method": {"name": "HSE06 supercell at one k-point, with the atoms held where r²SCAN left them after a search in PBEsol, and corrected for its size", "program": "VASP 6.6.1, with our DFT code for the band gap and the permittivities, and pydefect 0.10.1 for the correction"}, "notes": ["Only the nearest neighbours are listed, so longer bonds may be left out.", "The remaining notes are on the crystal's structure and ground state.", "The gap in r²SCAN is typically 20 to 30% too narrow, by our tests."], "caution": "Some of these results are doubtful; see the notes after them.", "structure": {"cell": {"a": 7.101, "b": 7.383, "c": 8.703, "alpha": 78.2, "beta": 89.04, "gamma": 86.51}, "sites": [["K", "2i", 0.205, 0.154, 0.0563], ["K", "2i", 0.268, 0.8866, 0.5828], ["Zn", "2i", 0.2617, 0.6241, 0.2147], ["Sb", "2i", 0.2523, 0.395, 0.6188], ["H", "2i", 0.4009, 0.6319, 0.9069], ["S", "2i", 0.0062, 0.8049, 0.2948], ["S", "2i", 0.2192, 0.6129, 0.9501], ["S", "2i", 0.3041, 0.3216, 0.3589], ["S", "2i", 0.4956, 0.1804, 0.7573]], "relaxed_in": "r²SCAN", "starting_structure": "a calculated one from the Open Quantum Materials Database"}, "values": {"host_band_gap_eV": 3.69, "stable_charges": [1, -1], "transition_levels": [{"charges": "+1/-1", "above_valence_band_eV": 2.2, "below_conduction_band_eV": 1.49}]}, "ground_state": {"method": "r²SCAN", "program": "our DFT code", "energy_above_hull_meV_per_atom": 0, "magnetic_order": "none"}, "notes_on_the_results": {"notes": ["Charges from +3 to −1 were calculated, in a supercell of 54 atoms whose images lie 10.6 Å apart. There, at one mean-value k-point, away from Γ, VASP relaxed 17 defect structures with PBEsol, and then, with r²SCAN, the best at each charge that the defect held. A relaxation stops, often at its first step in the second functional, once it is predicted to gain under 4 meV more in the first or 8 meV in the second, and that gain is counted. One that runs out of steps may have up to 50 meV left. The size correction (after Kumagai and Oba) uses a static permittivity of 6.4 to 9.7 by axis. Of three sites it is on the one that is lowest at a charge of +1, by 0.09 and 0.21 eV in PBEsol. Its other charges were started only there, and on another site its levels may differ. Of the four sites that S has, only three were calculated.", "VASP then ran HSE06 on four of the defect's structures and on the perfect cell, with the atoms held. Those are the states that were stable in r²SCAN or might become so, and the hybrid hasn't tested any other charge. The valence-band top is the perfect cell's highest level, moved by r²SCAN's step from its k-point to the true top, and the gap of 3.7 eV is HSE06's by our DFT code. These values leave out spin–orbit coupling, which narrows the ground state's gap by 0.03 eV.", "As the Fermi level rises through the gap, the defect's charge goes from +1 to −1. (+1/−1) lies 2.20 eV above the valence-band top and 1.49 eV below the conduction-band bottom. It takes more than one electron at once (negative U), and there the charge 0 lies 0.76 eV higher.", "Counting from the valence-band top, the study from r²SCAN's energies, in the same gap, has (+1/−1) at 2.05 eV.", "At a charge of +1, it has 1 H at 1.01 Å, where S had 1 H at 1.35 Å, and lies 1.1 Å off the site, and 2 H atoms have moved 1.2 to 1.4 Å off their sites. At a charge of −1, it has 1 Sb at 2.35 Å, 1 H at 2.44 Å and 3 K at 2.68 to 2.76 Å, where S had 1 H at 1.35 Å, and lies 1.6 Å off the site, and one H atom has moved 1.4 Å off its site.", "HSE06 often makes so wide a gap too narrow, by a few tenths of an eV or, in the widest, by over 2 eV, so levels may lie further from one edge or both than is given, and one just inside the true gap may be missed."], "on_the_method": {"known_error": "Twenty donors' levels were 0.13 eV from measured ones on average, but the eight deeper than 0.1 eV were 0.3 off and the worst 1.2."}}, "run_times": {"this_property": ["Our DFT code, r²SCAN single point (18 atoms, 24 k-points): 14 s on 4 vCPUs (AMD EPYC).", "Our DFT code, HSE06 single point with band energies (18 atoms, 18 k-points, bands at 5 k-points): 3.5 min on 16 vCPUs (AMD EPYC).", "Our DFT code, r²SCAN single point with band energies (18 atoms, 48 k-points, bands at 4 k-points): 6 s on 16 vCPUs (AMD EPYC).", "Our DFT code, r²SCAN DFPT Γ-point phonons, permittivity and Born charges with their ground state (18 atoms, 24 k-points, further k-points of its own for the field's response): 75 s on 16 vCPUs (AMD EPYC).", "pydefect, finite-size charge corrections, 38 runs: 2 to 4 s each on 4 vCPUs, summing to 92 s.", "Its runs, timed or not, include those on the perfect crystal, and the semilocal search for the defect's structures."]}}